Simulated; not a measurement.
{"formula": "HfNb", "space_group": "Imma", "property": "Bader charges", "method": {"name": "r²SCAN, with Bader's analysis of the density", "program": "our DFT code", "known_error": "In our tests on over 100 crystals, our DFT code's and VASP's mean charges of an element differed by 0.01 e in the median, and by about 0.3 e at most, in perchlorates, where our DFT code's match a calculation with all the electrons."}, "notes": ["A Bader charge is not an oxidation state: in a salt it's usually smaller, and in an alloy it also counts how the atoms share the space.", "Our own script averages the atoms' charges, and gives any maximum of the density on a bond between two like atoms of a non-metal or metalloid to those atoms.", "Electrons between the atoms, as in an electride, count as an atom's unless the density has a maximum there.", "The values leave out spin–orbit coupling."], "structure": {"cell": {"a": 3.41, "b": 4.929, "c": 9.556}, "sites": [["Hf", "4e", 0, 0.25, 0.1157], ["Nb", "4e", 0, 0.25, 0.6459]], "relaxed_in": "r²SCAN", "starting_structure": "a calculated one from the Alexandria database"}, "values": {"mean_charges_e": {"Hf": 0.65, "Nb": -0.65}, "mean_basin_volumes_Å3": {"Hf": 18.3, "Nb": 21.8}}, "ground_state": {"method": "r²SCAN", "program": "our DFT code", "energy_above_hull_meV_per_atom": 50, "magnetic_order": "none"}, "run_times": {"this_property": ["Our DFT code, r²SCAN single point with Bader charges (4 atoms, 2,880 k-points): 39 s on 4 vCPUs (AMD EPYC)."]}}